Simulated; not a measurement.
{"material": "I4/mmm In(101) on I-42d AgInS₂(101)", "family": "metals on semiconductors and insulators", "design": {"substrate": "AgInS2", "film": "In", "fit": 1}, "method": "One abrupt interface between two stoichiometric slabs in vacuum, at 0 K, with the film strained to the substrate. Indices are on the axes of each space group's standard setting. Each crystal was relaxed beforehand in r²SCAN+rVV10 in VASP. The learned potential PET-MAD ranked its faces and endings, and with D3 chose the arrangement, and but for magnetic metals and some other magnets set the film's thinning and inner displacements and each slab's far face, which DFT holds as they are. r²SCAN+rVV10 in our DFT code (PAW, 480 eV, dipole correction) relaxed up to 6 Å on each side of the interface, and the same atoms of each slab alone, for up to three pairs of endings. The values are those of the pair with the highest work of separation less the cost of its two cuts, which is the potential's less what the bare slabs gain in DFT. Band edges are those of the unstrained bulk crystals in HSE06, plus any spin–orbit shift from r²SCAN in VASP, lined up by the atoms' potentials in each slab's middle, and followed to the interface along any field there.", "check_against_measurements": {"summary": "The barriers were compared with published measurements on 249 pairs, whatever face was measured and with a pair's two barriers related by its measured gap, and were 0.45 eV off for electrons and 0.53 for holes (root mean square), with the largest misses on wide gaps. Their differences between two substrates under one metal beat predicting none, though for electrons only narrowly without the gaps of over 5 eV, but those between two metals on one substrate didn't: they were 0.44 eV off against 0.38, though 70% of those measured at 0.2 eV or more had the right sign. The works were compared with those of 62 pairs, mostly from liquid drops on ceramics or glass and then raised by 28% (the median by which the solid metals' calculated surface energies exceed their liquids' measured surface tensions), and were 0.76 J/m² too high on average, most of all on nitrides, SiC and diamond, and their differences were worse than predicting none (1.04 against 0.54 J/m²). The dipole is unchecked. Where two metals' barriers were calculated to differ by 0.65 eV or more, the measured difference was typically a third of that, so a ranking of metals is the calculation's, and may not hold in real contacts. The 25 electron barriers that were calculated at 0.6 eV or less, with 1.5 eV or more for holes, were 0.5 eV too low on average. About a fifth of the library was added after this comparison: most of its magnets, ordered alloys and semimetals, every crystal of over 24 atoms, and those with Pr, Nd or a noble gas. Eleven electron barriers with those metals, seven of them Cr's, were then 0.77 eV off, or 0.43 without Cr on BN, which was 2.2 eV too low. Three more were stopped unfinished.", "properties": {"electron barrier": {"bar": "missed, with an error in a change of substrate of 0.63 eV, against a bar of 0.40 and 1.31 for predicting no change", "least_change_taken_as_resolved": "0.65 eV"}, "hole barrier": {"bar": "missed, with an error in a change of substrate of 0.80 eV, against a bar of 0.40 and 1.71 for predicting no change", "least_change_taken_as_resolved": "0.8 eV"}}, "failed": {"a barrier's change between two metals on one substrate": "an error of 0.44 eV, against a bar of 0.40 and 0.38 for predicting no change", "work of separation": "an error in a change of 1.04 J/m², against a bar of 0.45 and 0.54 for predicting no change"}}, "warnings": ["Nothing tests how far the two crystals would react in time, or whether this interface could be grown. Other faces, endings or oxygen contents can give very different values."], "caution": "Some of these results are doubtful; see the notes after them.", "substrate": {"formula": "AgInS2", "space_group": "I-42d", "face": "(101)", "cells_in_the_ending": 1, "outer_planes_before_relaxing": "S, In at 0.6 Å, S at 1.2 Å, In at 1.9 Å", "on_the_relaxed_bare_face": "each element's outermost atom lies at a depth of 0.0 Å for S, 1.2 Å for In and 3.0 Å for Ag", "hse06_gap_eV": 1.45, "r2scan_rvv10_gap_without_spin_orbit_coupling_eV": 0.78, "spin_orbit_coupling_included": true, "bare_ionisation_energy_eV": 6.42, "bare_electron_affinity_eV": 4.97}, "film": {"formula": "In", "space_group": "I4/mmm", "face": "(101)", "cells_in_the_ending": 1, "outer_planes_before_relaxing": "In, In at 2.7 Å", "note": "The lattice lengths are the unstrained crystal's, and the bare levels the strained film's.", "bare_work_function_eV": 3.98}, "fit": "8 cells of In(101) on 2 of AgInS₂(101), with [10-1] along [010], in 74.5 Å² and 120 atoms; the film is strained by +2.0% and −4.2% in the plane and +2.2% along its normal", "values": {"electron_barrier_eV": 0.17, "hole_barrier_eV": 1.28, "work_of_separation_J_per_m2": 0.79, "shortest_distance_across_A": 2.64, "interface_dipole_eV": -1.16}, "standard_errors": {"work_of_separation_J_per_m2": 0.01, "electron_barrier_eV": 0.2, "hole_barrier_eV": 0.2, "interface_dipole_eV": 0.21, "shortest_distance_across_A": 0.02}, "definitions": {"electron_barrier_eV": "The substrate's conduction edge less the Fermi level.", "hole_barrier_eV": "The Fermi level less the substrate's valence edge.", "work_of_separation_J_per_m2": "The energy to part the interface into two relaxed slabs, with the film still strained.", "shortest_distance_across_A": "The shortest distance between an atom of the substrate and one of the film.", "interface_dipole_eV": "How far joining raises the film's levels against the substrate's, from where a common vacuum level puts them.", "standard_errors": "Rough allowances for tied endings, a field in a slab, charge in r²SCAN's bands or a semimetal's gap on the k-mesh. They aren't statistical, and leave out the method's own error."}, "search": ["the learned potential PET-MAD, with D3's dispersion, relaxed 32 placings of 2 pairs of endings, and has a work of separation of 0.72 J/m² for this one", "AgInS₂ ends, before relaxing and in one cell of its face, in S, In at 0.6 Å, S at 1.2 Å, In at 1.9 Å"], "other_endings": ["in the same DFT with AgInS₂ ending in Ag, S at 0.7 Å, Ag at 1.3 Å, S at 2.0 Å, which ranks 0.02 J/m² behind: electron barrier 0.19 eV, hole barrier 1.26 eV, dipole −1.02 eV and work of separation 0.77 J/m², with a bare ionisation energy of 6.26 eV for AgInS₂ and In–S nearest across (its joined cell's furthest atom, of In, moved 0.85 Å; less sure, for charge in r²SCAN's own bands)", "another pair of endings ties with the first, in this ranking or in the potential's alone, so its values could have come first"], "bonding": "shortest distance across 2.64 Å (In–S, the film's atom first); contacts within 1.17 times their covalent radii and 0.7 Å of both atoms' shortest: In–S 6.7 per nm² at 2.64–2.80 Å, In–In 2.7 per nm² at 2.85–2.89 Å", "structure": {"cell_A": [[5.877, 0.0, 0.0], [0.0, 12.673, 0.0], [0.0, 0.0, 51.84]], "symbols": "Ag S Ag S In S In S Ag S Ag S In S In S Ag S Ag S In S In S Ag S Ag S In S In S Ag S Ag S In S In S Ag S Ag S In S In S Ag S Ag S In S In S Ag S Ag S In S In S Ag S Ag S In S In S Ag S Ag S In S In S In In In In In In In In In In In In In In In In In In In In In In In In In In In In In In In In In In In In In In In In", "substrate_atoms": 80, "positions_from_the_learned_potential_A": [[3.04, 5.9, 7.4], [1.86, 1.02, 6.78], [0.29, 2.36, 8.14], [1.33, 4.72, 8.52], [2.85, 0.43, 8.92], [4.29, 2.31, 9.73], [2.94, 4.29, 10.37], [4.43, 6.17, 10.94], [5.88, 1.77, 11.65], [1.53, 3.7, 12.3], [5.88, 5.62, 12.95], [4.41, 1.24, 13.66], [2.94, 3.13, 14.26], [4.35, 5.06, 14.91], [5.88, 0.65, 15.56], [1.47, 2.54, 16.16], [5.88, 4.5, 16.86], [4.47, 0.09, 17.51], [2.94, 2.01, 18.16], [4.41, 3.96, 18.87], [2.94, 5.86, 19.46], [1.41, 1.45, 20.11], [5.88, 3.37, 20.76], [1.47, 5.27, 21.36], [2.94, 0.89, 22.07], [4.47, 2.81, 22.72], [2.94, 4.74, 23.37], [1.47, 0.35, 24.07], [5.88, 2.25, 24.67], [1.41, 4.17, 25.32], [5.88, 6.1, 25.97], [4.45, 1.62, 26.6], [2.97, 3.57, 27.22], [4.44, 5.55, 27.91], [5.86, 1.13, 28.68], [1.49, 3.09, 29.24], [5.86, 4.95, 29.82], [4.26, 0.58, 30.58], [2.6, 2.4, 31.38], [4.34, 4.33, 31.72], [0.11, 12.24, 7.4], [4.8, 7.36, 6.78], [3.23, 8.7, 8.14], [4.27, 11.06, 8.52], [5.79, 6.77, 8.92], [1.35, 8.65, 9.73], [0.0, 10.63, 10.37], [1.49, 12.51, 10.94], [2.94, 8.11, 11.65], [4.47, 10.03, 12.3], [2.94, 11.96, 12.95], [1.47, 7.57, 13.66], [5.88, 9.47, 14.26], [1.41, 11.4, 14.91], [2.94, 6.98, 15.56], [4.41, 8.88, 16.16], [2.94, 10.83, 16.86], [1.53, 6.42, 17.51], [5.88, 8.35, 18.16], [1.47, 10.3, 18.87], [5.88, 12.2, 19.46], [4.35, 7.78, 20.11], [2.94, 9.71, 20.76], [4.41, 11.61, 21.36], [5.88, 7.22, 22.07], [1.53, 9.15, 22.72], [5.88, 11.07, 23.37], [4.41, 6.69, 24.07], [2.94, 8.59, 24.67], [4.35, 10.51, 25.32], [2.94, 12.43, 25.97], [1.46, 7.99, 26.58], [5.88, 9.96, 27.27], [1.52, 11.9, 27.92], [2.94, 7.51, 28.57], [4.45, 9.39, 29.3], [2.94, 11.25, 29.83], [1.42, 6.88, 30.51], [5.66, 8.72, 31.42], [1.23, 10.86, 31.57], [3.84, 8.66, 45.06], [5.05, 10.24, 42.32], [3.28, 10.26, 39.62], [4.53, 8.31, 36.98], [4.83, 7.46, 33.85], [0.91, 10.24, 45.06], [2.11, 11.83, 42.32], [0.34, 11.85, 39.62], [1.55, 10.34, 37.05], [1.94, 8.53, 34.59], [3.84, 11.82, 45.06], [5.05, 0.74, 42.32], [3.28, 0.76, 39.62], [4.29, 12.28, 37.01], [4.97, 10.36, 34.78], [0.91, 0.73, 45.06], [2.11, 2.32, 42.32], [0.34, 2.34, 39.62], [1.29, 0.79, 36.88], [2.14, 11.54, 33.97], [3.84, 2.32, 45.06], [5.05, 3.9, 42.32], [3.28, 3.93, 39.62], [4.32, 2.27, 35.37], [4.99, 0.15, 33.1], [0.91, 3.9, 45.06], [2.11, 5.49, 42.32], [0.34, 5.51, 39.62], [1.74, 3.75, 36.83], [1.5, 1.87, 33.93], [3.84, 5.49, 45.06], [5.05, 7.07, 42.32], [3.28, 7.09, 39.62], [4.59, 5.13, 36.79], [0.06, 4.61, 33.98], [0.91, 7.07, 45.06], [2.11, 8.66, 42.32], [0.34, 8.68, 39.62], [1.6, 6.79, 36.98], [2.39, 5.98, 32.82]], "relaxed_positions_A": [[3.04, 5.9, 7.4], [1.86, 1.02, 6.78], [0.29, 2.36, 8.14], [1.33, 4.72, 8.52], [2.85, 0.43, 8.92], [4.29, 2.31, 9.73], [2.94, 4.29, 10.37], [4.43, 6.17, 10.94], [5.88, 1.77, 11.65], [1.53, 3.7, 12.3], [5.88, 5.62, 12.95], [4.41, 1.24, 13.66], [2.94, 3.13, 14.26], [4.35, 5.06, 14.91], [5.88, 0.65, 15.56], [1.47, 2.54, 16.16], [5.88, 4.5, 16.86], [4.47, 0.09, 17.51], [2.94, 2.01, 18.16], [4.41, 3.96, 18.87], [2.94, 5.86, 19.46], [1.41, 1.45, 20.11], [5.88, 3.37, 20.76], [1.47, 5.27, 21.36], [2.94, 0.89, 22.07], [4.47, 2.81, 22.72], [2.94, 4.74, 23.37], [1.47, 0.35, 24.07], [5.88, 2.25, 24.67], [1.41, 4.17, 25.32], [5.88, 6.1, 25.97], [4.44, 1.63, 26.59], [2.96, 3.57, 27.25], [4.44, 5.54, 27.9], [5.86, 1.11, 28.67], [1.48, 3.07, 29.24], [5.87, 4.95, 29.82], [4.24, 0.57, 30.54], [2.58, 2.36, 31.38], [4.38, 4.28, 31.73], [0.11, 12.24, 7.4], [4.8, 7.36, 6.78], [3.23, 8.7, 8.14], [4.27, 11.06, 8.52], [5.79, 6.77, 8.92], [1.35, 8.65, 9.73], [0.0, 10.63, 10.37], [1.49, 12.51, 10.94], [2.94, 8.11, 11.65], [4.47, 10.03, 12.3], [2.94, 11.96, 12.95], [1.47, 7.57, 13.66], [5.88, 9.47, 14.26], [1.41, 11.4, 14.91], [2.94, 6.98, 15.56], [4.41, 8.88, 16.16], [2.94, 10.83, 16.86], [1.53, 6.42, 17.51], [5.88, 8.35, 18.16], [1.47, 10.3, 18.87], [5.88, 12.2, 19.46], [4.35, 7.78, 20.11], [2.94, 9.71, 20.76], [4.41, 11.61, 21.36], [5.88, 7.22, 22.07], [1.53, 9.15, 22.72], [5.88, 11.07, 23.37], [4.41, 6.69, 24.07], [2.94, 8.59, 24.67], [4.35, 10.51, 25.32], [2.94, 12.43, 25.97], [1.45, 8.01, 26.56], [5.84, 9.96, 27.31], [1.52, 11.88, 27.9], [2.93, 7.5, 28.54], [4.43, 9.37, 29.33], [2.92, 11.24, 29.83], [1.42, 6.88, 30.49], [5.64, 8.67, 31.44], [1.19, 10.84, 31.56], [3.81, 8.75, 45.08], [5.01, 10.33, 42.34], [3.24, 10.35, 39.64], [4.48, 8.3, 36.99], [4.93, 7.42, 33.94], [0.87, 10.33, 45.08], [2.07, 11.92, 42.34], [0.3, 11.94, 39.64], [1.4, 10.37, 37.08], [2.03, 8.54, 34.58], [3.81, 11.91, 45.08], [5.01, 0.83, 42.34], [3.24, 0.85, 39.64], [4.2, 12.2, 37.08], [4.95, 10.37, 34.79], [0.87, 0.82, 45.08], [2.07, 2.41, 42.34], [0.3, 2.43, 39.64], [1.24, 0.85, 36.97], [2.13, 11.52, 33.93], [3.81, 2.41, 45.08], [5.01, 4.0, 42.34], [3.24, 4.02, 39.64], [4.39, 2.26, 35.48], [4.97, 0.2, 33.08], [0.87, 3.99, 45.08], [2.07, 5.58, 42.34], [0.3, 5.6, 39.64], [1.7, 3.83, 36.85], [1.59, 1.83, 34.0], [3.81, 5.58, 45.08], [5.01, 7.16, 42.34], [3.24, 7.19, 39.64], [4.57, 5.16, 36.77], [0.2, 4.59, 33.94], [0.87, 7.16, 45.08], [2.07, 8.75, 42.34], [0.3, 8.77, 39.64], [1.53, 6.91, 37.03], [2.51, 5.99, 32.75]], "largest_force_eV_per_A": 0.024}, "notes_on_the_results": {"known_limit": "Against measurements of liquid metals on crystals with a gap, this method's works of separation did worse than predicting no change. They are those of ideal, clean faces, and can be many times the measured ones, above all on diamond, SiC and nitrides. Our DFT code often warns that a k-mesh, which is shifted off Γ, lacks the crystal's symmetry. For 107 bulk crystals with that warning, the HSE06 gaps were within 0.1 eV of VASP's. Its effect on the slabs is untested. ", "warnings": ["The Fermi level has reached r²SCAN's own conduction band, whose carriers hold it back, so the barriers are less sure. The edges are read just behind the relaxed atoms.", "The joined cell has rearranged, moving an atom of In in In by 1.4 Å, and another search could end elsewhere.", "The calculated cell of In differs in shape from its measured one by over 5%, so the fit and the strains may not be the real crystal's.", "In the joined cell, through much of the slab of In, some distances between neighbours have changed by about 0.4 Å beyond any strain, so it may no longer have the structure that is named."]}, "run_times": ["structure search with the learned potential PET-MAD and D3 (120 atoms): 299 s on 16 vCPUs (AMD EPYC).", "r²SCAN+rVV10 potentials and edges of a bulk crystal in our DFT code (8 atoms): 7 s on 16 vCPUs (AMD EPYC).", "HSE06 band edges of a bulk crystal in our DFT code (8 atoms): 20 s on 16 vCPUs (AMD EPYC).", "r²SCAN+rVV10 relaxation of a slab in our DFT code, 5 runs (40 to 120 atoms): 47 to 282 s each on 16 vCPUs (AMD EPYC).", "r²SCAN+rVV10 single point of a slab in our DFT code, 2 runs (120 atoms): 201 to 291 s each on 60 vCPUs (AMD EPYC).", "r²SCAN+rVV10 single point of a slab in our DFT code, 3 runs (40 to 80 atoms): 20 to 145 s each on 16 vCPUs (AMD EPYC)."]}